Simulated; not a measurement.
{"film": "amorphous Ga–Zn oxide (Ga:Zn = 5:1)", "defect": "one added H", "series": "Added H atoms in amorphous Ga–Zn oxide (Ga:Zn = 5:1), from site to site", "method": "Plane-wave PAW DFT in our DFT code, at the one k-point (¼, ¼, ¼) and at the film's own fixed lattice. r²SCAN found the structures, with the middle of a smooth cutoff at 330 eV in the searches and then at 540 eV. HSE06, DD-PBE0 and HISS are single points at those structures, at 510 eV. DD-PBE0 has 1/ε∞ = 0.309 of exact exchange, by the film's calculated ε∞, and HISS is a double range-separated hybrid. An even number of electrons was relaxed without spin, and then tested for a lower magnetic state in r²SCAN, but in the hybrids only at saddles with a narrow gap. \"HSE06, relaxed\" is no single point, but has each structure converged again in HSE06. At each charge DFT relaxed starting structures about the site, and for a full shell that stayed there a learned potential proposed more. The lowest form at the site was taken, which needn't be the lowest in the cell. Where hops were searched, it then settled, step by step, into any lower minimum that it reaches with its electrons kept, either over less than 0.2 eV or, if that minimum is no hop away, by a way no higher than its lowest hop. Values are for the settled form unless they say otherwise. H was searched throughout one sphere, of radius 3.5 Å about an O, so its forms lie at different places. At +1 it's a hydroxyl. At −1 it was searched as H⁻ on metal, and separately as a hydroxyl beside two electrons that metals trap within 4.2 Å of the H, and a level takes the lower of those in each method unless it says otherwise. That second search mostly began by drawing two metals together as the O between them made way. It had no learned potential, hops or settling, so how fast its form arises is unknown, and charge 0 wasn't started from it. A formation energy has the Fermi level at the conduction edge, counts O from ½O₂ and H from ½H₂ at rest, and has Kumagai and Oba's correction for a charge's images. A level (q/q′) is the Fermi level at which those charges tie. Levels are counted from the same method's conduction edge in the perfect cell, with its atoms at rest, so a negative one is in the gap and a positive one in the band. That edge is at Γ, from a 2×2×2 mesh. Electrons that spread over more than a quarter of the atoms are the band's, and give no value. Atoms' shares and charges, lengths and harmonic wavenumbers are r²SCAN's. A free energy adds the ideal gas and three modes for each atom that comes or goes, and no other change in the film's vibrations or edges. To see whether the glass itself had relaxed, each full shell's form was undone, with any missing O put back in the best of up to 25 holes. A form one hop away wasn't, and may include such a gain. It's the end of one of the lowest few hops, and others may end lower. In, Ga and Zn count as bonded to O within 2.65, 2.35 and 2.5 Å, and to H within 2.45, 2.2 and 2.25. A bond to O is broken or made if it passes that by 0.15 Å on both sides. Coordinates are in Å from the O, the vacant site, the H or the middle of two H.", "film's_making": "The film is modelled by 8 cubic, periodic and stoichiometric cells of 174 atoms, with no surface and no hydrogen of their own. A learned potential cooled each from a melt, at 10 K/ps from 1,900 to 700 K, at no pressure. r²SCAN relaxed the cells to zero pressure, though a cube keeps a shear stress of about 1 GPa, and aged them: it put a vacancy (neutral, and +2) or a proton at each O, or a hydride beside each metal atom, relaxed, undid that and relaxed again, and kept any form that was over 0.04 eV lower with no O–O or metal–metal bond. A wider search can still find lower ones. A sputtered or ALD film isn't made so, and its structure may differ.", "known_errors": "At 34 sites r²SCAN's search was repeated with twice the effort and another seed. Of their 60 forms, 49 kept their energy within 0.05 eV. Seven came out lower, by up to 0.4 eV (about 30% of r²SCAN's gap), and four higher, by up to 0.75. Forms in five compositions were relaxed again in cells eight times as large, in r²SCAN at the lower cutoff and with no new search. Some bare vacancies then gave their electrons to the band, and fell by 0.4 to 1.5 eV (30% of r²SCAN's gap or more), so the small cell can hold forms that a film wouldn't. They were all three neutral ones whose filled level lay within 0.3 eV of the conduction edge, three of 13 from there to 0.7, and seven of nine at +1 within 0.6, but none of 13 deeper forms. With electrons kept at the defect, 39 levels moved by 0.05 eV (root mean square; 4% of that gap), and 81 formation energies by 0.06, but 20 others, in which more than five atoms move over 0.5 Å, by 0.18 (15%). At the same structures, 16 r²SCAN levels differed in VASP by 0.04 eV, and 40 formation energies by 0.07 (root mean squares; 3 and 5% of the gap). From each method's conduction edge, 29 levels lay on average 0.57 eV higher in r²SCAN than in the RPA with G₀W₀'s edge, and 0.40 higher in HSE06 (19 and 14% of G₀W₀'s gap). DD-PBE0's and HISS's differed from the RPA's by 2 and 5% of it (root mean squares), though their gaps are 17% wider. Those tests were made before the hydroxyl was searched at −1. With about twice the starts its energy stayed within 0.05 eV at 17 of 24 sites, fell at six, by up to 0.3 eV (about 25% of r²SCAN's gap), and rose at one, by 0.4. A site then also starts from the whole cell's other minima, which lowered about one in eight, by a median of 0.3 eV and up to 1.2. Others may be missed by as much. In cells eight times as large, 20 forms with two electrons trapped beside one H were relaxed again too. Five of the nine whose filled level lay over r²SCAN's conduction edge or within 0.3 eV of it gave them to the band, but none of 11 deeper ones. With their electrons kept, their levels moved by 0.05 eV (root mean square; 3% of r²SCAN's gap). With the hydroxyl, 13 r²SCAN levels differed in VASP by 0.02 eV (2% of the gap), and 11 lay on average 0.57 eV over the RPA's, HSE06's 0.36 over, DD-PBE0's 0.04 under and HISS's 0.06 over (19, 12, 1 and 2% of G₀W₀'s gap). The correction for images puts its whole charge at the H, which by a model of two point charges lowers its level by about 0.02 eV.", "lab_check": "We found no measured thermodynamic level or formation energy of this defect in an amorphous film, so those and their trends with composition are unchecked. r²SCAN and HSE06 make H a shallow donor in crystalline ZnO, In₂O₃ and β-Ga₂O₃, as H or muonium is observed to be, while DD-PBE0 and HISS put its (+1/−1) level 0.3 eV under β-Ga₂O₃'s conduction edge. In dense amorphous InGaZnO₄ each method makes the lowest H⁺ stabler than the lowest H⁻ up to the conduction edge, in all eight cells, and in HSE06 no neutral atom was stable at any of 58 sites, as measured carriers and muons imply. A hydroxyl beside two trapped electrons, which was searched after that check, is stabler than the cell's lowest H⁺ at the edge in one of them in DD-PBE0 and HISS, and in none in r²SCAN or HSE06. With no bar set, H⁻'s filled level there (at the 50 or so sites where it stood out from the valence band) was on average 27% shallower in HSE06 than a measured state that grows with H but may be OH's, and 3 to 6% deeper in HISS and DD-PBE0. Five of hydrogen's harmonic wavenumbers in crystalline ZnO and In₂O₃ were 5.3% from measured ones in r²SCAN (root mean square, with the stretches' anharmonicity taken out), which just misses our bar of 5%. HSE06's gap of amorphous InGaZnO₄ is 21% under measured ones, and DD-PBE0's and HISS's are 8 to 9% over.", "cell": {"atoms": "Ga60 Zn12 O102", "side_Å": 12.78, "film's_density_g/cm³": 5.2}, "site": "cell 4, site 169, an O that was chosen at random, apart from its cell's others, but its defect then led to a lower form of the cell, in which it needn't be a typical one", "cell's_gap_eV": {"r²SCAN": 2.32, "HSE06": 3.49, "DD-PBE0": 4.81, "HISS": 4.53, "HSE06, relaxed": 3.5}, "calculated_static_permittivity_in_the_correction": 11.0, "charges": [{"charge": "+1", "starting_structures": "59, of which 10 went to another place or bonding", "hydrogen_is": "a hydroxyl", "hydrogen": [{"nearest_O_Å": 0.997, "next_O_Å": 1.57, "between_those_O_Å": 2.56, "nearest_O's_metals": "Ga at 1.88 Å (4 O), Ga at 1.91 Å (5 O)", "Bader_charge_e": 0.65}], "from_the_chosen_site_Å": 1.01, "film's_change": {"furthest_move": "Ga by 1.39 Å", "move_over_0.5_Å": "2 Ga, 2 Zn and 4 O", "bonds_broken": "2 Ga–O and 3 Zn–O", "bonds_made": "8 Ga–O"}, "atoms_within_3.5_Å_xyz": "H 0.00 0.00 0.00; O -0.98 -0.16 0.12; O 1.56 0.12 -0.01; Ga 1.66 1.12 1.54; Ga -1.58 -1.83 0.84; Ga 1.71 0.93 -1.66; Ga -2.44 0.87 0.69; O 0.75 2.51 -0.92; O 0.36 1.05 -2.94; O -1.21 -1.18 2.72; O 2.30 -0.52 2.23; O 0.44 1.62 2.79; Ga 2.96 -1.20 0.65; O -3.23 -0.82 0.90", "H's_wavenumbers_cm⁻¹": [3030, 1106, 913], "formation_energy_eV": {"r²SCAN": -0.09, "HSE06": 0.09, "DD-PBE0": 0.6, "HISS": 0.46, "HSE06, relaxed": 0.12}, "of_which_the_images'_correction_in_r²SCAN_eV": 0.11}, {"charge": "0", "searched_without": "any start from the hydroxyl beside trapped electrons, which with one electron may be a form too, and the lowest", "starting_structures": "2, of which 1 trapped their charge elsewhere in the film and 1 gave electrons to the conduction band", "no_form": "r²SCAN found none here, and the hybrids weren't tried."}, {"charge": "−1", "searched_as": "H⁻ on metal", "starting_structures": "45, of which 13 went to another place or bonding", "hydrogen_is": "H on metal", "hydrogen": [{"nearest_O_Å": 2.404, "its_metals": "Ga at 1.55 Å (4 O), Ga at 2.05 Å (4 O)", "Bader_charge_e": -0.42}], "from_the_chosen_site_Å": 2.53, "film's_change": {"furthest_move": "O by 1.68 Å", "move_over_0.5_Å": "3 O", "bonds_broken": "1 Ga–O and 1 Zn–O", "bonds_made": "3 Ga–O"}, "atoms_within_3.5_Å_xyz": "H 0.00 0.00 0.00; Ga 0.39 1.01 -1.11; Ga -0.69 1.17 1.54; O 0.77 0.34 2.25; O -2.24 0.19 1.03; O 1.17 -2.19 0.09; Ga 1.70 -1.12 1.49; O -0.55 2.48 0.20; O 1.06 -0.30 -2.40; O 2.87 -0.03 0.35; O -0.83 1.52 -2.41; Ga 1.91 -1.71 -1.57; O 1.96 2.03 -1.22", "H's_wavenumbers_cm⁻¹": [1971, 993, 685], "highest_filled_Kohn–Sham_level_with_over_8%_on_H,_where_near_or_over_the_valence_edge_eV": {"HSE06": -3.17, "DD-PBE0": -4.45, "HISS": -4.11, "HSE06, relaxed": -3.17}, "formation_energy_eV": {"r²SCAN": 0.69, "HSE06": 0.5, "DD-PBE0": -0.05, "HISS": 0.17, "HSE06, relaxed": 0.48}, "of_which_the_images'_correction_in_r²SCAN_eV": 0.12, "to_add_for_a_free_energy_eV": {"for its H, against 0.05 bar of H₂": {"100 °C": 0.34}}}, {"charge": "−1", "searched_as": "a hydroxyl beside two trapped electrons", "starting_structures": "90, of which 19 went to another place or bonding, 1 gave electrons to the conduction band and 1 trapped their charge elsewhere in the film", "hydrogen_is": "a hydroxyl", "hydrogen": [{"nearest_O_Å": 0.97, "next_O_Å": 2.23, "between_those_O_Å": 3.19, "nearest_O's_metals": "Ga at 1.87 Å (5 O), Ga at 2.03 Å (4 O)", "Bader_charge_e": 0.6}], "trapped_electrons": {"of_the_highest_filled_level": "Ga with 3 O has 26% (and gains 0.73 e), Ga with 4 O has 16% (and gains 0.43 e)", "closest_of_those_metals": "Ga–Ga at 2.41 Å, against 3.07 in the perfect film"}, "from_the_chosen_site_Å": 2.15, "film's_change": {"furthest_move": "O by 1.24 Å", "move_over_0.5_Å": "1 O", "bonds_broken": "1 Ga–O", "bonds_made": "2 Ga–O"}, "atoms_within_3.5_Å_xyz": "H 0.00 0.00 0.00; O -0.79 0.55 0.15; O 2.03 -0.81 -0.46; O 1.41 1.89 0.20; Ga -2.14 -0.38 1.05; Ga -0.32 2.45 0.68; O -1.21 -1.99 1.28; Ga 2.58 0.48 0.77; O 1.69 -0.10 2.29; Zn 1.59 -2.55 0.22; O -2.70 -1.41 -0.64; Ga 1.44 2.44 -1.55; O 0.10 -3.21 -1.00; Ga -1.62 -2.92 -0.43", "H's_wavenumbers_cm⁻¹": [3644, 1000, 610], "trapped_electrons'_Kohn–Sham_level_eV": {"r²SCAN": -1.26, "HSE06": -2.02, "DD-PBE0": -3.18, "HISS": -2.68, "HSE06, relaxed": -2.0}, "formation_energy_eV": {"r²SCAN": 0.43, "HSE06": 0.27, "DD-PBE0": -0.17, "HISS": 0.18, "HSE06, relaxed": 0.24}, "of_which_the_images'_correction_in_r²SCAN_eV": 0.1, "to_add_for_a_free_energy_eV": {"for its H, against 0.05 bar of H₂": {"100 °C": 0.44}}, "relaxed_at_+1,_in_r²SCAN_at_the_lower_cutoff": {"over_the_form_given_at_+1_eV": 0.38, "film's_furthest_atom_from_its_first_place_Å": 0.8}}], "level_(+1/−1)_from_the_conduction_edge_eV": {"r²SCAN": 0.26, "HSE06": 0.09, "DD-PBE0": -0.39, "HISS": -0.14, "HSE06, relaxed": 0.06}, "that_level_with_each_form_at_−1_eV": {"searched as H⁻ on metal": {"r²SCAN": 0.39, "HSE06": 0.2, "DD-PBE0": -0.33, "HISS": -0.14, "HSE06, relaxed": 0.18}, "searched as a hydroxyl beside two trapped electrons": {"r²SCAN": 0.26, "HSE06": 0.09, "DD-PBE0": -0.39, "HISS": -0.14, "HSE06, relaxed": 0.06}}, "stable_charge_at_the_conduction_edge,_before_any_hop": {"r²SCAN": "+1", "HSE06": "+1", "DD-PBE0": "−1", "HISS": "−1", "HSE06, relaxed": "+1"}, "those_methods_agree_on_it": false, "notes": ["Adding this defect and undoing it lowered the cell by 0.53 eV in r²SCAN, so the search began again from the lower cell, in which the chosen O may have moved, and all values are counted from that.", "At charge +1, the film doesn't go back once the defect is undone, but in r²SCAN stays 0.19 eV over where it began.", "In the first form at −1, the film doesn't go back once the defect is undone, but in r²SCAN stays 0.89 eV over where it began."], "note_on_the_runs": "A run of rough relaxations has up to four, with the time of all and the steps of the longest.", "run_times": ["rough r²SCAN relaxations of a search, in our DFT code, 84 runs (174 to 175 atoms): 73 to 3,073 s each on 4 vCPUs (AMD EPYC, Intel Xeon).", "relaxations with a learned potential, and not DFT, 8 runs (175 atoms): 6 to 8 s each on one shared H100.", "r²SCAN relaxation and single point, in our DFT code, 4 runs (174 to 175 atoms): 160 to 716 s each on 8 vCPUs (AMD EPYC, Intel Xeon).", "rough r²SCAN relaxations of a search, in our DFT code, 65 runs (174 to 175 atoms): 8 to 46 s each on one H100.", "r²SCAN relaxation and single point, in our DFT code, 5 runs (174 to 175 atoms): 12 to 18 s each on one H100.", "single points in HSE06, DD-PBE0, HISS, with the search for lower states, in our DFT code, 4 runs (174 to 175 atoms): 36 to 38 s each on one H100.", "HSE06 relaxation and single point, in our DFT code, 4 runs (174 to 175 atoms): 21 to 34 s each on one H100.", "r²SCAN force constants by finite differences, in our DFT code, 3 runs (175 atoms): 373 to 837 s each on 8 vCPUs (AMD EPYC 9755, Intel Xeon).", "the molecule H₂ in each method, in our DFT code (2 atoms): 41 s on one H200.", "rough r²SCAN relaxations of a search, in our DFT code (174 atoms): 8 s on one H200.", "single points in r²SCAN, HSE06, DD-PBE0, HISS, with the search for lower states, in our DFT code (174 atoms): 128 s on one H100.", "single points in HSE06, with the search for lower states, in our DFT code (174 atoms): 36 s on one H100.", "r²SCAN relaxation and single point, in our DFT code (174 atoms): 11 s on one H200."]}